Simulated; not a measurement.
{"formula": "C16H8Cl2N6NiO4", "space_group": "P-1", "property": "effective masses", "method": {"name": "r²SCAN+rVV10 without spin–orbit coupling or phonons, as the bare bands' conductivity masses, averaged over each edge's carriers at 300 K", "program": "The DFT code and BoltzTraP2 26.3.1", "known_error": "We have no test on magnets or on bands as narrow as its electrons' and holes', whose masses depend strongly on the functional, and whose real carriers often hop as small polarons."}, "notes": ["A carrier's mass is the harmonic mean over directions.", "The distance to the next band is the least at one k-point, among the states within 0.1 eV of the edge.", "A density-of-states mass is that of one band with both spins which would hold as many carriers.", "The moments are held in their order, which a real crystal may have lost at 300 K. Another order, even of nearly the same energy, can halve or double a heavy mass.", "Values are capped at 50 mₑ. A heavier mass is only rough, and the interpolation's noise can make it far too light.", "Coordinates of k are in the reciprocal axes of the conventional cell.", "The remaining notes are on the crystal's structure and ground state.", "Without a U, the gap in r²SCAN+rVV10 of a compound with moments on an open d shell can be several times too narrow.", "r²SCAN+rVV10 can choose the wrong magnetic order, or give one to a crystal that really has none."], "caution": "Some of these results are doubtful; see the notes after them.", "values": {"electron_mass_mₑ": 5.6, "electron_masses_by_direction_mₑ": {"at 3° from a": 2.2, "at 3° from the normal to the ac plane": 12, "normal to the ab plane": "over 50"}, "electron_mass_within_layers_mₑ": 4.5, "electron_density_of_states_mass_mₑ": 4.7, "effective_density_of_conduction_states_at_300_K_per_cm3": 2.6e+20, "conduction_bottom_at": "zone-boundary point k = (0, 0.5, 0)", "distance_to_the_next_conduction_band_of_its_spin_eV": 1.33, "distance_to_the_conduction_bottom_of_the_other_spin_eV": 0.0, "hole_mass_mₑ": 12, "hole_masses_by_direction_mₑ": {"at 4° from a": 4.7, "at 4° from the normal to the ac plane": 31, "normal to the ab plane": "over 50"}, "hole_mass_within_layers_mₑ": 8.9, "hole_density_of_states_mass_mₑ": 5.5, "effective_density_of_valence_states_at_300_K_per_cm3": 3.2e+20, "valence_top_at": "Γ", "distance_to_the_next_valence_band_of_its_spin_eV": 0.11, "distance_to_the_valence_top_of_the_other_spin_eV": 0.08}, "structure": {"cell": {"a": 3.531, "b": 6.153, "c": 17.35, "alpha": 90.42, "beta": 98.35, "gamma": 91.9}, "sites": [["Ni", "1a", 0, 0, 0], ["C", "2i", -0.016, 0.0361, 0.8266], ["C", "2i", 0.0622, 0.9474, 0.5765], ["C", "2i", 0.0952, 0.9365, 0.6625], ["C", "2i", 0.093, 0.8543, 0.4471], ["C", "2i", 0.0944, 0.8213, 0.236], ["C", "2i", 0.1607, 0.7937, 0.5246], ["C", "2i", 0.1775, 0.7363, 0.3771], ["C", "2i", 0.212, 0.6306, 0.2045], ["O", "2i", 0.2288, 0.7955, 0.705], ["O", "2i", 0.331, 0.5642, 0.3737], ["N", "2i", 0.0586, 0.8688, 0.3134], ["N", "2i", 0.0784, 0.8669, 0.1082], ["N", "2i", 0.1968, 0.6673, 0.1278], ["H", "2i", 0.0871, 0.874, 0.8277], ["H", "2i", 0.2857, 0.6414, 0.5441], ["H", "2i", 0.2742, 0.5659, 0.0865], ["H", "2i", 0.3054, 0.4796, 0.2307], ["Cl", "2i", 0.5423, 0.2475, 0.0401]], "relaxed_in": "r²SCAN+rVV10", "starting_structure": "a measured one from the Crystallography Open Database"}, "ground_state": {"method": "r²SCAN+rVV10", "program": "dft", "energy_above_hull_meV_per_atom": 230, "magnetic_order": "ferromagnetic", "kind_of_order_is_decided_in_this_method": false}, "notes_on_the_results": {"notes": ["Electrons, whose edge lies at the zone-boundary point k = (0, 0.5, 0): 2.22 mₑ at 3° from a, 11.6 at 3° from the normal to the ac plane and over 100000 normal to the ab plane, with a harmonic mean of 5.60. Within the layers the mass runs from 2.23 mₑ along a to 46000 normal to the ab plane, with a harmonic mean of 4.45, or 4.26 with the heavier counted as 50. Their density-of-states mass, that of one band with both spins which would hold as many carriers as all their valleys do, is 4.70 mₑ. At the edge's own wavevector, the next band of its spin lies 1.48 eV higher. Among the states within 0.1 eV of the edge, that vertical distance falls to about 1.33 eV. The other spin's edge lies at about the same level.", "Holes, whose edge lies at Γ: 4.65 mₑ at 4° from a, 31.1 at 4° from the normal to the ac plane and 92 normal to the ab plane, with a harmonic mean of 11.6. Within the layers the mass runs from 4.67 mₑ along a to 92 normal to the ab plane, with a harmonic mean of 8.88, or 8.54 with the heavier counted as 50. Their density-of-states mass, that of one band with both spins which would hold as many carriers as all their valleys do, is 5.48 mₑ. At the edge's own wavevector, the next band of its spin lies 0.13 eV lower. Among the states within 0.1 eV of the edge, that vertical distance falls to about 0.11 eV. The other spin's edge lies about 0.08 eV lower.", "The gap of these bands, 0.90 eV, is well under HSE06's, 1.80, but HSE06 can overstate the gaps of such compounds, so either may be the nearer.", "The remaining notes are on the crystal's structure and ground state.", "The crystal's relaxation moved far from the starting structure.", "Its volume ends 6% smaller than in the measured structure from which it began. The calculation leaves out thermal and zero-point expansion.", "The magnetic order is undecided, since the lowest states are too close to rank with confidence."]}, "run_times": {"this_property": ["r²SCAN+rVV10 single point with band energies, 6 runs (37 atoms, 120 k-points, spin-polarised): from 31 s (bands at 1 k-point) to 90 s (bands at 320 k-points) on 16 vCPUs (AMD EPYC), summing to 6.1 min.", "BoltzTraP2, band interpolation and Boltzmann transport (37 atoms, 9 bands, 597 irreducible k-points): 6 s on 4 vCPUs (AMD EPYC).", "Together these used 99 vCPU-minutes."]}}